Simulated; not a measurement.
{"formula": "YNbO4", "space_group": "I4_1/a", "property": "Bader charges", "method": {"name": "r²SCAN, with Bader's analysis of the density", "program": "our DFT code", "known_error": "In our tests on over 100 crystals, our DFT code's and VASP's mean charges of an element differed by 0.01 e in the median, and by about 0.3 e at most, in perchlorates, where our DFT code's match a calculation with all the electrons."}, "notes": ["A Bader charge is not an oxidation state: in a salt it's usually smaller, and in an alloy it also counts how the atoms share the space.", "Our own script averages the atoms' charges, and gives any maximum of the density on a bond between two like atoms of a non-metal or metalloid to those atoms.", "The remaining notes are on the crystal's structure and ground state.", "A measured crystal that otherwise matches it is reported with a distortion to a lower symmetry, which the calculated one lacks.", "In a wide-gap oxide of Ti, V, Nb, Ta, Mo or W, the gap in r²SCAN is typically 0 to 15% below the measured edge of absorption, by our tests."], "structure": {"origin_choice": 2, "cell": {"a": 5.198, "c": 10.983}, "sites": [["Y", "4a", 0, 0.25, 0.125], ["Nb", "4b", 0, 0.25, 0.625], ["O", "16f", 0.1774, 0, 0.2853]], "relaxed_in": "r²SCAN", "starting_structure": "a calculated one from the Materials Project"}, "values": {"mean_charges_e": {"Y": 2.31, "Nb": 2.79, "O": -1.28}, "mean_basin_volumes_Å3": {"Y": 11.8, "Nb": 9.8, "O": 13.2}}, "ground_state": {"method": "r²SCAN", "program": "our DFT code", "energy_above_hull_meV_per_atom": 0, "magnetic_order": "none"}, "run_times": {"this_property": ["Our DFT code, r²SCAN single point with Bader charges (12 atoms, 245 k-points): 13 s on 4 vCPUs (Intel Xeon)."]}}